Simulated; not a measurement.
{"formula": "PbPdH2F8", "space_group": "C2/m", "property": "electric field gradients and quadrupole couplings", "method": {"name": "r²SCAN+rVV10", "program": "dft", "known_error": "In our tests on 74 crystals, 83 quadrupole couplings of various elements lay typically 10% from the measured ones, and within 25% four times in five, though small ones can be far off."}, "notes": ["The gradients are for atoms at rest. Vzz is the tensor's principal value of largest size. A coupling is the size of eQVzz/h, for the isotope's tabulated quadrupole moment Q (Stone, IAEA, INDC(NDS)-0833, 2021). A site's number counts its element's sites in the structure's order.", "Spin–orbit coupling is left out, which can move the gradients at and beside Pb. In our tests it moved some heavy elements' by next to nothing, and Bi's in Bi₂Se₃ by over half.", "We haven't compared a gradient at Pb with measurement, so the known error doesn't cover it.", "Our tests had no ²H.", "The remaining notes are on the crystal's structure and ground state.", "In our tests on compounds of Rh, Ir, Pd, Pt or Au with oxygen or a halogen, the gap in r²SCAN+rVV10 was typically 30 to 50% narrower than HSE06's, which may itself be too wide."], "values": {"sites": {"Pb": {"Vzz_1e21_V_per_m2": -33.1, "asymmetry": 0.56}, "Pd": {"Vzz_1e21_V_per_m2": null}, "H": {"Vzz_1e21_V_per_m2": 1.97, "asymmetry": 0.03, "Vzz_axis": "towards a neighbouring F", "isotope": "2H", "quadrupole_coupling_size_MHz": 0.136, "highest_NQR_line_MHz": 0.103}, "F1": {"Vzz_1e21_V_per_m2": 20.2, "asymmetry": 0.5}, "F2": {"Vzz_1e21_V_per_m2": 16.2, "asymmetry": 0.02}, "F3": {"Vzz_1e21_V_per_m2": 20.5, "asymmetry": 0.18}}}, "structure": {"cell": {"a": 8.293, "b": 5.266, "c": 7.036, "beta": 102.32}, "sites": [["Pb", "2a", 0, 0, 0], ["Pd", "2c", 0, 0, 0.5], ["H", "4i", 0.2884, 0, 0.7669], ["F", "4i", 0.2359, 0, 0.5647], ["F", "4i", 0.3104, 0, 0.9129], ["F", "8j", -0.0089, 0.2447, 0.2967]], "relaxed_in": "r²SCAN+rVV10", "starting_structure": "a calculated one from the Alexandria database"}, "ground_state": {"method": "r²SCAN+rVV10", "program": "dft", "energy_above_hull_meV_per_atom": 76, "magnetic_order": "none"}, "notes_on_the_results": {"notes": ["In 10²¹ V/m², Vzz comes out as +2.28 (asymmetry 0.76) at Pd. That isn't given as a value, since it's what is left of large parts that cancel, on which our codes have disagreed."]}, "run_times": {"this_property": ["r²SCAN+rVV10 single point with electric field gradients (12 atoms, 288 k-points): 5 s on 16 vCPUs (AMD EPYC)."]}}